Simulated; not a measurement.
{"formula": "Cs3Li2F6", "space_group": "I4/mmm", "property": "Bader charges", "method": {"name": "r²SCAN, with Bader's analysis of the density", "program": "our DFT code", "known_error": "In our tests on over 100 crystals, our DFT code's and VASP's mean charges of an element differed by 0.01 e in the median, and by about 0.3 e at most, in perchlorates, where our DFT code's match a calculation with all the electrons."}, "notes": ["Sites are numbered by element in the order of the structure's list, and are given only where an element's atoms differ by 0.05 e or more.", "A Bader charge is not an oxidation state: in a salt it's usually smaller, and in an alloy it also counts how the atoms share the space.", "Our own script averages the atoms' charges, and gives any maximum of the density on a bond between two like atoms of a non-metal or metalloid to those atoms.", "Electrons between the atoms, as in an electride, count as an atom's unless the density has a maximum there.", "The remaining notes are on the crystal's structure and ground state.", "r²SCAN can give a metal moments that are too large, or that the real one lacks, and can choose the wrong order."], "caution": "The crystal's structure or ground state is in some doubt; see the notes after the results.", "values": {"mean_charges_e": {"Cs": 0.91, "Li": 0.92, "F": -0.76}, "charges_of_unlike_sites_e": {"F1": -0.81, "F2": -0.74}, "mean_basin_volumes_Å3": {"Cs": 32.7, "Li": 3.4, "F": 16.2}}, "structure": {"cell": {"a": 4.128, "c": 24.094}, "sites": [["Cs", "2a", 0, 0, 0], ["Cs", "4e", 0, 0, 0.1841], ["Li", "4e", 0, 0, 0.3922], ["F", "4e", 0, 0, 0.3147], ["F", "8g", 0, 0.5, 0.0901]], "relaxed_in": "r²SCAN", "starting_structure": "a calculated one from the Alexandria database"}, "ground_state": {"method": "r²SCAN", "program": "our DFT code", "energy_above_hull_meV_per_atom": 80, "magnetic_order": "ferromagnetic", "kind_of_order_is_decided_in_this_method": false}, "notes_on_the_results": {"notes": ["The remaining notes are on the crystal's structure and ground state.", "The magnetic order is undecided, since the lowest states are too close to rank with confidence.", "A distortion to a lower symmetry strains the crystal by up to 2.9%, which is averaged out in the structure that is given.", "The crystal's carriers and moments are those of holes in its anions' p bands. A functional without exact exchange spreads such holes too far, and so can a hybrid on the same symmetric structure. A real crystal would probably trap them, on single anions or in bonds between two, and not be a magnetic metal."]}, "run_times": {"this_property": ["Our DFT code, r²SCAN single point with Bader charges (22 atoms, 288 k-points, spin-polarised): 1.7 min on 16 vCPUs (Intel Xeon)."]}}